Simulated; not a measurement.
{"title": "Selective deposition: a molecule's loss from a full layer of nPrCOOH [butanoic acid] on bare W(110), by H₂ [hydrogen]", "notation": "A star marks what is bound to the surface. Where an atom or a bond is called the face's, it may be the layer's.", "scope": "Only a few sorts of loss were searched, and “the by-product” is whatever leaves the layer. The co-reactant has to react within the layer. Any that splits elsewhere on the metal and diffuses in is left out. No other isomer of what leaves was searched.", "series": [{"series": "Selective deposition: a molecule's loss from a layer of nPrCOOH [butanoic acid] on each surface, by H₂ [hydrogen]", "what_changes": "the surface"}, {"series": "Selective deposition: a molecule's loss from a layer of each inhibitor on bare W(110), by H₂ [hydrogen]", "what_changes": "the inhibitor"}, {"series": "Selective deposition: a molecule's loss from a layer of nPrCOOH [butanoic acid] on bare W(110), by each co-reactant", "what_changes": "the co-reactant"}], "method": {"slab": "The slab was cut from the bulk crystal, with 4 atomic layers. The lowest 2 are held at the bulk's places. Its pattern was then repeated in a wider cell. It carries a layer of C₄H₇O and O from nPrCOOH, held by C–W and O–W bonds (nPrCOOH → C₄H₇O* + O* + ½ H₂), with 6 in the cell, or 4.0 per nm². Learned potentials proposed that packing, and it's full by our own criterion. For each sort of loss up to three molecules were tried, from the half that the potential finds better held (or the nearest pairs, for a disulfide), and the easiest is given. A weaker one may go sooner, and the last ones later. For this record DFT relaxed all but the 42 held atoms of the slab's 162 (W₈₄C₂₄H₄₂O₁₂), in a periodic cell of 12.94 by 12.94 Å at 118° (1.48 nm²) that is 27.5 Å high.", "dft": "Plane-wave PAW DFT, with a cutoff of 540 eV (around which the plane waves fade out), a 2×2 mesh of k-points shifted from Γ by 0.5 and 0.5 of a step, Gaussian smearing of 0.2 eV and a dipole correction. Each gas is one molecule in a box, at the same cutoff. Structures were converged on r²SCAN+rVV10's own forces, to 0.03 eV/Å unless a doubt says otherwise, by our optimiser, in which a learned potential only chooses the next point. Each energy is then a single point with a search for lower electronic states, magnetic ones included. The values in optB88-vdW, rev-vdW-DF2 and RPBE are such single points on r²SCAN+rVV10's structures, and not those methods' own minima or saddles. RPBE has no dispersion term, so can put a state that dispersion binds, as it does a large adsorbed molecule, far too high.", "search_for_poses": "The bound state is the lowest unreacted one that the searches for reactions met, so only places near the reacting sites were tried.", "search_for_reactions": "The sorts of reaction were chosen by rule, from the molecule's groups and the face's sites. Each was searched with the potential PET-MAD (PET-MAD-S 1.6, learned from r²SCAN without spin), with D3(BJ) added, from many docked starts at a few sites of each kind, by climbing from half-made bonds and by driving them. DFT followed the likeliest paths of the likeliest sorts, going by their tops and by how firmly their products are held. A product is its own path's unless its outcome says otherwise, and a lower one may lie at another site. A saddle has a negative curvature in DFT, and was followed down on both sides. No barrier was searched for between the gas, the bound state and a path's own start. A lower path, or another reaction altogether, may exist.", "warnings": "The optimiser's points go through the program's interface for dynamics, which can warn of a trajectory's energy whenever the search jumps to an unrelated structure. A real change of electronic state at a given structure shows against its single point, and is then listed as a doubt.", "states": "All of these are r²SCAN+rVV10's, unless a key names another method. An atom's number is its place in the cell, and a bonded neighbour is any atom within about 1.3 times the sum of the covalent radii, which at a saddle can be a mere contact. Energies count from the surface before the step, with any arriving gas far away. An imaginary wavenumber is from DFT's curvature along a direction that the optimiser's model gave, so its size is a lower limit. Where a molecule has no bound empty level, its LUMO is a state of its box. A d band's centre is taken from 10 eV below the Fermi level to 5 eV above. The dipole is the whole cell's, and is positive where its positive end is on top. Lists of vibrations hold the other atoms still, and so can give a smaller imaginary one. Positions are those of the molecule and the atoms that hold it, with the vacuum along +z."}, "known_errors": ["This method's transition states missed our check against measurements: r²SCAN+rVV10 put 18 of 19, mostly of small molecules on silicon and metals, lower against the gas than experiments do, and was off by 0.38 eV on average (76% of their mean size, or 3.7 decades in a rate at 250 °C), and rev-vdW-DF2 by 0.30 eV (59%). A second check judged r²SCAN+rVV10's mean errors by pass marks that we fixed beforehand. Its measurements are mostly of small molecules, and its desorptions mostly of weakly bound ones, near 200 K. The 55 free-energy barriers to desorption from metals were 22% off, mostly too high, which passes, but is no better than guessing one value for all (rev-vdW-DF2 was 30% off, mostly too low, and misses). Without Au and Ag r²SCAN+rVV10's error is 32%, which would miss. The 31 on bare oxides and graphite were 18% off, which passes (rev-vdW-DF2 was 29% off, and misses). The 20 prefactors of desorption were 1.5 decades off, mostly too high, which only just passes, but is no better than guessing one value for all. The 16 free-energy barriers to a first reaction on metals were 26% off, mostly too low, which misses (rev-vdW-DF2 was 26% off, mostly too low, and misses). The 14 free-energy barriers to a layer's decomposition on metals were 51% off, mostly too high, which misses, and is no better than guessing one value for all (rev-vdW-DF2 was 50% off, and misses). The worst was four times too high, in a perfect layer that left its fragments no free site, and 3 more layers gave no value. The 10 chances that a precursor reacts at a collision were 4.2 decades off, too high in 8, which misses, and is no better than guessing one value for all (rev-vdW-DF2 was 4.0 decades off, too high in 8, and misses). About half of those references are our estimates from the dose that saturates a face, whereas the calculation is for its best site. The 12 chances that H₂ or CH₄ reacts at a collision with a metal were 1.6 decades off, too high in 12, which passes (rev-vdW-DF2 was 1.0 decades off, too high in 10, and passes). The 43 full layers' densities were 27% off, which misses. On metals the outcome was right for 42 of 43 molecules that react on heating, and 18 of 27 that leave whole, which misses. Another 5 of its slowest cases hadn't ended. No rate was checked for a precursor of Mo, Ru or Hf, on a native oxide, or for any precursor on a layer.", "Outside the rates, energies are electronic ones, extrapolated to no smearing, with no zero-point, thermal or entropy terms and no spin–orbit coupling. They hold for this slab and coverage, and the slab's size wasn't varied for this case.", "The layer is one small, perfect patch, and its neighbours' rearranging adds noise to every energy. A molecule beside a gap, a step or an earlier loss may go much sooner. One that has made further bonds to the face or to its neighbours, which this layer leaves out, may go much later.", "These are calculated steps on ideal slabs, and no forecast of whether or where a film grows, even where the methods agree. A rule that we built on such steps called 22 of 50 published cases of selective deposition rightly (44%), where always saying “no selectivity” gets 25."], "doubts": ["Some of these results are doubtful; see the notes after them."], "binding": {"value": {"quantity": "adsorption energy, which is negative where it binds. With its sign turned it's the barrier to desorption, if none lies in the way of adsorption"}, "held_by": "no bond or hydrogen bond, going by distances", "shortest_distances_Å": {"its H to the face's W": 3.42}, "states": {"the surface alone": {"bonded_neighbours_Å": {"W68": "O110 2.02, O162 2.09, 10 W at 2.65 to 3.20", "O110": "W68 2.02, W67 2.07, W84 2.07"}, "bader_charges_e": {"W68": 0.7, "O110": -1.14}, "work_function_eV": 3.94, "d_band_centres_from_the_fermi_level_eV": {"W68": -0.46}, "dipole_e_Å": 0.92}, "the free molecule": {"bonded_neighbours_Å": {"H163": "H164 0.74"}, "bader_charges_e": {"H163": 0.0}, "homo_lumo_gap_eV": {"r²SCAN+rVV10": 10.91}}, "the bound molecule": {"bonded_neighbours_Å": {"W68": "O110 2.02, O162 2.09, 10 W at 2.64 to 3.20", "O110": "W68 2.02, W67 2.06, W84 2.07", "H163": "H164 0.75"}, "bader_charges_e": {"W68": 0.7, "O110": -1.14, "H163": 0.01, "sum over the atoms from the gas": 0.0}, "work_function_eV": 3.95, "dipole_e_Å": 0.91}}, "vibrations": {"method": "r²SCAN+rVV10, harmonic, with imaginary wavenumbers written as negative", "moving_atoms": "H2", "zero_point_energy_less_the_reactants_eV": 0.04, "wavenumbers_per_cm": [4369, 206, 183, 163, 112, 50]}, "positions_Å": "W67 -0.85 10.89 12.72; W68 -0.86 13.70 12.67; W84 -3.45 12.53 12.67; O110 -1.76 12.34 13.86; H163 -1.42 14.06 16.02; H164 -1.72 14.72 16.21"}, "reactions": [{"sort": "the group's replacement by the co-reactant", "equation": "C₄H₇O* + H₂ → C₄H₈O + H*", "reacting_bonds": {"where_the_path's_search_began": "at a W atom bonded to one C, one O and ten W, for the third molecule that was tried", "bonds_to_form": ["H164–C101"], "bonds_to_break": ["H163–H164"], "pairs_that_the_search_drew_together": ["H163–W83"], "bonds_free_to_break_or_stay": ["C101–W66", "C101–W78", "C101–W83", "O102–W67", "O102–W83"]}, "outcome": "One saddle was found on the path. DFT relaxed another start at this site to a minimum with the by-product still adsorbed, and that gives the products on the surface. This path wasn't joined to it.", "doubts": ["Some of these results are doubtful; see the notes after them."], "values": [{"quantity": "barrier, from the bound molecule to the highest saddle"}, {"quantity": "energy of the highest saddle, from the reactants apart", "eV": {"optB88-vdW": 0.34, "rev-vdW-DF2": 0.31, "RPBE": 0.45}}, {"quantity": "reaction energy with all the products on the surface, from the reactants apart", "eV": {"r²SCAN+rVV10": -0.46, "optB88-vdW": -0.34, "RPBE": -0.1}}, {"quantity": "reaction energy with the by-product in the gas, from the reactants apart", "eV": {"r²SCAN+rVV10": 1.35, "optB88-vdW": 1.33, "rev-vdW-DF2": 1.24, "RPBE": -0.2}, "agreement": "The slab's 3 methods with dispersion agree on the sign, and span 0.11 eV, or 8% of r²SCAN+rVV10's value. RPBE, without dispersion, has the opposite sign to r²SCAN+rVV10."}, {"quantity": "desorption energy of the by-product, which includes the surface's relaxation afterwards, with no barrier searched for"}], "states": [{"state": "the path's start", "is": "a minimum", "energy_eV": 0.13, "lengths_Å": {"H164–C101": 2.02, "H163–H164": 2.18, "H163–W83": 1.81, "C101–W66": 3.05, "C101–W78": 3.41, "C101–W83": 2.15, "O102–W67": 2.14, "O102–W83": 2.95}, "other_bonds_since_the_reactants": "W79–H163, W83–H164 and W84–H164 formed"}, {"state": "the saddle", "is": "a saddle", "lengths_Å": {"H164–C101": 1.43, "H163–H164": 2.12, "H163–W83": 1.8, "C101–W66": 3.15, "C101–W78": 3.47, "C101–W83": 2.15, "O102–W67": 2.12, "O102–W83": 2.93}, "angles_deg": {"H163–H164–C101": 78, "W66–C101–H164": 120, "W78–C101–H164": 105, "W83–C101–H164": 56}, "imaginary_wavenumber_per_cm": 319, "bonded_neighbours_Å": {"W66": "O154 2.03, C153 2.36, 10 W at 2.61 to 3.25", "W67": "O102 2.12, O110 2.13, 10 W at 2.66 to 3.20", "W78": "O128 2.10, 10 W at 2.61 to 3.29", "W83": "H163 1.80, H164 1.80, C101 2.15, 10 W at 2.66 to 3.27", "C101": "O102 1.29, C100 1.51, W83 2.15", "O102": "C101 1.29, W67 2.12", "H163": "W83 1.80, W79 1.85", "H164": "W83 1.80"}, "bader_charges_e": {"W66": 0.45, "W67": 0.66, "W78": 0.29, "W83": 0.52, "C101": 0.5, "O102": -1.18, "H163": -0.39, "H164": -0.14}, "work_function_eV": 3.88, "dipole_e_Å": 0.96, "other_bonds_since_the_reactants": "W79–H163 formed"}, {"state": "the path's end", "is": "a minimum", "energy_eV": 0.23, "lengths_Å": {"H164–C101": 1.31, "H163–H164": 2.1, "H163–W83": 1.8, "C101–W66": 3.16, "C101–W78": 3.46, "C101–W83": 2.16, "O102–W67": 2.1, "O102–W83": 2.93}, "bonded_neighbours_Å": {"W66": "O154 2.03, C153 2.37, 10 W at 2.61 to 3.25", "W67": "O102 2.10, O110 2.13, 10 W at 2.67 to 3.21", "W78": "O128 2.10, 10 W at 2.62 to 3.28", "W83": "H163 1.80, H164 1.84, C101 2.16, 10 W at 2.65 to 3.27", "C101": "O102 1.30, H164 1.31, C100 1.51, W83 2.16", "O102": "C101 1.30, W67 2.10", "H163": "W83 1.80, W79 1.85", "H164": "C101 1.31, W83 1.84"}, "bader_charges_e": {"W66": 0.45, "W67": 0.67, "W78": 0.29, "W83": 0.49, "C101": 0.47, "O102": -1.17, "H163": -0.39, "H164": -0.09}, "work_function_eV": 3.88, "dipole_e_Å": 0.97, "other_bonds_since_the_reactants": "W79–H163 and W83–H164 formed"}, {"state": "the surface after the step", "is": "a minimum", "lengths_Å": {"H163–W83": 1.86}, "bonded_neighbours_Å": {"W66": "O154 2.02, C153 2.32, 10 W at 2.64 to 3.27", "W67": "O110 2.05, 10 W at 2.64 to 3.19", "W78": "H163 2.02, O128 2.11, 10 W at 2.64 to 3.24", "W83": "H163 1.86, 10 W at 2.64 to 3.15", "H163": "W83 1.86, W78 2.02, W79 2.14"}, "bader_charges_e": {"W66": 0.44, "W67": 0.39, "W78": 0.38, "W83": 0.22, "H163": -0.45}, "work_function_eV": 4.03, "dipole_e_Å": 0.84, "other_bonds_since_the_reactants": "W78–H163 and W79–H163 formed"}, {"state": "the leaving gas", "is": "a molecule of C₄H₈O", "lengths_Å": {"H164–C101": 1.11}, "bonded_neighbours_Å": {"C101": "H164 1.11, O102 1.20, C100 1.50", "O102": "C101 1.20", "H164": "C101 1.11"}, "bader_charges_e": {"C101": 1.07, "O102": -1.17, "H164": 0.0}, "homo_lumo_gap_eV": {"r²SCAN+rVV10": 4.53}}, {"state": "the products together on the surface", "bonded_neighbours_Å": {"W66": "O154 2.02, O102 2.27, C153 2.37, 10 W at 2.61 to 3.32", "W67": "O110 2.08, O102 2.08, 10 W at 2.66 to 3.20", "W78": "H163 1.95, O128 2.10, 10 W at 2.64 to 3.26", "W83": "H163 1.82, C101 2.18, O102 2.23, 10 W at 2.67 to 3.25", "C101": "H164 1.09, O102 1.45, C100 1.50, W83 2.18", "O102": "C101 1.45, W67 2.08, W83 2.23, W66 2.27", "H163": "W83 1.82, W78 1.95, W79 2.08", "H164": "C101 1.09"}, "bader_charges_e": {"W66": 0.62, "W67": 0.65, "W78": 0.4, "W83": 0.61, "C101": 0.15, "O102": -1.13, "H163": -0.41, "H164": 0.05}, "work_function_eV": 3.89, "dipole_e_Å": 0.96}], "vibrations_at_its_top": {"method": "r²SCAN+rVV10, harmonic, with imaginary wavenumbers written as negative", "moving_atoms": "C4H9OW", "zero_point_energy_less_the_reactants_eV": 0.13, "wavenumbers_per_cm": [3092, 3083, 3065, 3048, 3023, 3011, 3008, 1713, 1613, 1498, 1495, 1491, 1480, 1444, 1398, 1367, 1332, 1317, 1292, 1239, 1118, 1089, 1050, 1002, 969, 886, 863, 764, 730, 524, 430, 394, 349, 272, 264, 230, 198, 166, 153, 147, 141, 100, 58, 30, -316]}, "positions_Å": {"the saddle": "W66 -0.62 8.11 12.67; W67 -0.80 10.88 12.76; W78 -3.05 7.05 12.59; W79 -5.84 8.78 12.78; W83 -3.36 9.72 12.77; C98 -3.01 9.65 18.53; C99 -2.37 10.07 17.22; C100 -2.97 9.30 16.04; C101 -2.41 9.72 14.70; O102 -1.18 10.11 14.70; H103 -2.87 8.58 18.71; H104 -2.58 10.19 19.37; H105 -4.09 9.85 18.52; H106 -1.29 9.90 17.25; H107 -2.50 11.14 17.05; H108 -2.77 8.23 16.15; H109 -4.05 9.41 16.02; H163 -4.50 9.07 14.01; H164 -3.26 10.77 14.23", "the surface after the step": "W66 -0.66 8.15 12.69; W67 -0.87 10.86 12.63; W78 -3.09 7.09 12.64; W79 -5.85 8.78 12.76; W83 -3.33 9.72 12.58; H163 -4.00 8.48 13.78"}, "notes_on_the_results": {"doubts": ["At the path's start H163–H164 parted already. No saddle was located for that, and one may lie higher."]}}], "rates": {"about": "Rates are by transition-state theory, from each named method's energies on r²SCAN+rVV10's structures, with a value for each temperature. The spread is the range of the methods' logarithms. rev-vdW-DF2 and optB88-vdW are close kin, so their agreement shows little. Gases are ideal, with their translation, rigid rotation, symmetry number and spin. Calculated vibrations are r²SCAN+rVV10's harmonic ones, of the whole molecule and of the surface's light atoms that it engages. A small imaginary one counts as real, and any under 50 cm⁻¹ is raised to that. Every site is taken to cover 0.2 nm², to match the calculated one, to ignore its neighbours and to trap each molecule that strikes it while it's empty. Desorption follows from that by detailed balance. “At once” marks a constant over kT/h, about 10¹³ s⁻¹, where this theory fails and no spread is given. A reaction's rate is how fast an unreacted site is converted for good, if that were its only reaction. A layer's group that leaves as a molecule counts as lost only once it's in the gas. The rate includes the wait for a molecule, so it can't exceed the collisions, and methods that all reach that limit may still differ on the barrier. Tunnelling, other conformers and a weakly bound molecule's free gliding are left out, so the spread isn't the whole error. These are single steps on an ideal face, and not rates of growth.", "celsius": [150, 250, 350, 450], "gas_pressure_Pa": 10, "log10_collisions_with_a_site_per_second": [5.3, 5.2, 5.2, 5.1], "the_whole_molecule": {"vibrations": "calculated", "entropy_of_adsorption_J_per_mol_K_at_250_C_and_1_bar": -61, "desorption": {"log10_prefactor_per_second_at_250_C": 12.2, "arrhenius_activation_energy_eV_at_250_C": {"r²SCAN+rVV10": 0.01, "rev-vdW-DF2": 0.02, "optB88-vdW": 0.07}, "log10_rate_constant_per_second": {"r²SCAN+rVV10": [12.1, 12.1, 12.1, 12.1], "rev-vdW-DF2": [11.9, 12.0, 12.0, 12.0], "optB88-vdW": [11.4, 11.5, 11.6, 11.7], "spread": [0.7, 0.6, 0.5, 0.4]}}, "log10_share_of_sites_taken_if_it_did_not_react": {"r²SCAN+rVV10": [-6.8, -6.9, -6.9, -7.0], "rev-vdW-DF2": [-6.6, -6.8, -6.8, -6.9], "optB88-vdW": [-6.1, -6.3, -6.5, -6.5], "spread": [0.7, 0.6, 0.4, 0.5]}}, "reactions": [{"equation": "C₄H₇O* + H₂ → C₄H₈O + H*", "vibrations": "calculated", "over_its_transition_state_from_the_bound_molecule": {"log10_prefactor_per_second_at_250_C": 9.8, "arrhenius_activation_energy_eV_at_250_C": {"rev-vdW-DF2": 0.42, "optB88-vdW": 0.49}, "log10_rate_constant_per_second": {"rev-vdW-DF2": [4.8, 5.8, 6.9], "optB88-vdW": [3.9, 5.1, 5.8, 6.4]}}, "desorption_of_its_by_product": {"log10_prefactor_per_second_at_250_C": 19.1, "arrhenius_activation_energy_eV_at_250_C": {"r²SCAN+rVV10": 1.69, "rev-vdW-DF2": 1.45, "optB88-vdW": 1.55}, "log10_rate_constant_per_second": {"r²SCAN+rVV10": [-1.0, 2.8, 5.4, 7.3], "rev-vdW-DF2": [1.9, 5.2, 9.0], "optB88-vdW": [0.7, 4.2, 6.6, 8.3]}}, "log10_chance_that_a_colliding_molecule_reacts_before_it_leaves": {"r²SCAN+rVV10": [-13.7, -10.5, -8.3, -6.8], "rev-vdW-DF2": [-12.4, -9.4], "optB88-vdW": [-13.4, -10.2, -8.1, -6.6]}, "log10_rate_per_site_per_second": {"r²SCAN+rVV10": [-8.5, -5.3, -3.2, -1.6], "rev-vdW-DF2": [-7.1, -4.2], "optB88-vdW": [-8.2, -5.0, -3.0, -1.5]}}]}, "notes_on_the_results": {"doubts": ["The layer is crowded, in that its weakest molecule gains 1.5 eV less than a lone one in r²SCAN+rVV10. Any one molecule's loss can relieve that, so a fast loss may only thin the layer."]}, "run_times": ["r²SCAN+rVV10 relaxation, with the learned potential PET-MAD choosing the steps, 9 runs (151 to 164 atoms): 232 to 615 s each on 16 vCPUs (AMD EPYC, Intel Xeon).", "r²SCAN+rVV10 single point, with a search for lower electronic states, 15 runs (151 to 164 atoms): 1,148 to 1,829 s each on 16 vCPUs (AMD EPYC, Intel Xeon).", "r²SCAN+rVV10 relaxation of a molecule in the DFT code, with the learned potential PET-MAD choosing the steps, 3 runs (2 to 13 atoms): 13 to 47 s each on 8 vCPUs (AMD EPYC, Intel Xeon).", "r²SCAN+rVV10 single point of a molecule in the DFT code, with a search for lower electronic states, 3 runs (2 to 13 atoms): 18 to 59 s each on 8 vCPUs (AMD EPYC, Intel Xeon).", "search for the step's paths with the learned potential PET-MAD and D3(BJ) (164 atoms): 5,072 s on 32 vCPUs (Intel Xeon).", "r²SCAN+rVV10 search for saddles and their ends in the DFT code, with the learned potential PET-MAD choosing the steps, 6 runs (164 atoms): 2,409 to 19,239 s each on 16 vCPUs (AMD EPYC, Intel Xeon).", "anneals by molecular dynamics, and relaxations with a learned potential, and not DFT, 2 runs (151 atoms): 49 to 52 s each on one shared H100.", "rev-vdW-DF2 single point of a molecule in the DFT code, with a search for lower electronic states, 3 runs (2 to 13 atoms): 10 to 32 s each on 8 vCPUs (AMD EPYC).", "optB88-vdW single point of a molecule in the DFT code, with a search for lower electronic states, 3 runs (2 to 13 atoms): 10 to 35 s each on 8 vCPUs (AMD EPYC).", "RPBE single point of a molecule in the DFT code, with a search for lower electronic states, 3 runs (2 to 13 atoms): 6 to 22 s each on 8 vCPUs (AMD EPYC).", "rev-vdW-DF2 single point, with a search for lower electronic states, 2 runs (162 to 164 atoms): 563 to 2,133 s each on 16 vCPUs (AMD EPYC, Intel Xeon).", "optB88-vdW single point, with a search for lower electronic states, 2 runs (162 to 164 atoms): 672 to 682 s each on 16 vCPUs (AMD EPYC, Intel Xeon).", "RPBE single point, with a search for lower electronic states, 2 runs (162 to 164 atoms): 537 to 592 s each on 16 vCPUs (AMD EPYC).", "rev-vdW-DF2 single points on 4 structures in the DFT code, with a search for lower electronic states, 2 runs (164 atoms): 2,647 to 3,915 s each on 16 vCPUs (AMD EPYC).", "optB88-vdW single points on 4 structures in the DFT code, with a search for lower electronic states, 2 runs (164 atoms): 2,152 to 2,892 s each on 16 vCPUs (AMD EPYC).", "RPBE single points on 4 structures in the DFT code, with a search for lower electronic states, 2 runs (164 atoms): 2,415 to 3,363 s each on 16 vCPUs (AMD EPYC).", "r²SCAN+rVV10 force constants by finite differences in the DFT code, 10 runs (151 to 164 atoms): 320 to 14,288 s each on 16 vCPUs (AMD EPYC, Intel Xeon).", "r²SCAN+rVV10 force constants by finite differences in the DFT code, 2 runs (2 to 13 atoms): 25 to 535 s each on 8 vCPUs (AMD EPYC, Intel Xeon)."]}